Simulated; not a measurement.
{"formula": "Cu3(AsF6)F6", "space_group": "Im-3m", "property": "relaxed structure and formation energy", "method": {"name": "r²SCAN", "program": "dft", "known_error": "On oxides and halides in our tests, it missed measured formation enthalpies by 0.07 eV per atom and volumes by 1% on average. Its competing phases and elements may have used any of our builds. Put on one zero, their energies agreed within 0.13 meV per atom in nine of ten, but about one magnetic run in fifty ended in another state."}, "notes": ["A learned potential took the relaxation's first steps, and DFT finished it. No distortion of lower symmetry was looked for, except any that an order of spins or orbitals brings, so the crystal may be unstable against one.", "The hull is built from a list of measured and predicted phases of these elements, in the same method. Most of those were relaxed by a learned potential and then loosely by DFT, which in a few left the potential's cell as it was.", "In our tests the cohesive energies of 22 transition metals missed by 0.4 eV per atom on average, and a compound carries its elements' errors in proportion.", "The states at the Fermi level are averaged over about 0.1 eV.", "A label such as F1 counts that element's sites, in the structure's order.", "The formation energy is relative to fcc Cu, black As (not its usual form) and F₂ molecules.", "Our list of phases has no other structure of this formula, so none was compared.", "The relaxed crystal is itself among the listed phases, one from the Materials Project.", "Without a U, r²SCAN can turn an insulating oxide or halide with moments into a metal.", "r²SCAN can give a metal moments that are too large, or that the real one lacks, and can choose the wrong order."], "structure": {"cell": {"a": 7.601}, "sites": [["Cu", "6b", 0, 0.5, 0.5], ["As", "2a", 0, 0, 0], ["F", "12d", 0.25, 0, 0.5], ["F", "12e", 0.2275, 0, 0]], "relaxed_in": "r²SCAN", "before_relaxation": {"source": "a calculated one from the Materials Project", "space_group": "Im-3m", "cell": {"a": 7.589}, "sites": [["Cu", "6b", 0, 0.5, 0.5], ["As", "2a", 0, 0, 0], ["F", "12d", 0.25, 0, 0.5], ["F", "12e", 0.2283, 0, 0]]}}, "values": {"formation_energy_eV_per_atom": -1.903, "energy_above_hull_meV_per_atom": 53, "cohesive_energy_eV_per_atom": 3.47, "band_gap_eV": 0.0, "states_at_fermi_level_per_eV_per_atom": 0.4, "unenhanced_sommerfeld_coefficient_mJ_per_K2_per_mol_of_atoms": 0.93, "density_g_per_cm3": 3.73, "volume_Å3_per_atom": 13.72, "magnetic_order": "antiferromagnetic", "kind_of_order_is_decided_in_this_method": true, "net_moment_μB_per_formula_unit": 0.0, "dimensions_of_bonding": 3, "is_polar": false, "nearest_neighbours_Å": {"As–F": 1.73, "Cu–F": 1.9}, "neighbours": {"Cu": "6 F (4 at 1.90 and 2 at 2.07 Å) [CuF₆ octahedron]", "As": "6 F at 1.73 Å [AsF₆ octahedron]", "F1": "2 Cu at 1.90 Å (180° apart)", "F2": "1 As at 1.73 Å and 1 Cu at 2.07 Å (As–F–Cu 180°)"}, "shortest_distances_of_other_pairs_Å": {"Cu–Cu": 3.8}, "lowest_mixture_of_other_formulas": [{"formula": "Cu(AsF6)F", "space_group": "Imma", "share_of_atoms": 0.562, "formation_energy_eV_per_atom": -2.128, "structure_is_from": "the Materials Project"}, {"formula": "CuF3", "space_group": "R-3c", "share_of_atoms": 0.25, "formation_energy_eV_per_atom": -1.662, "structure_is_from": "our own calculations"}, {"formula": "CuF2", "space_group": "P2_1/c", "share_of_atoms": 0.188, "formation_energy_eV_per_atom": -1.833, "structure_is_from": "the Materials Project"}], "energy_above_that_mixture_meV_per_atom": 53}, "notes_on_the_results": {"notes": ["Through its 6 F, Cu shares corners with 4 Cu (Cu–F–Cu 180°) and 2 As. Through its 6 F, As shares corners with 6 Cu.", "Its Fermi level lies about 0.2 eV below a gap of about 0.9 eV, with 2 holes between them for every 32 atoms."]}, "run_times": {"relaxation_and_ground_state": ["r²SCAN single point, 13 runs: from 6 s (16 atoms, 5×5×5 k-mesh, light settings) to 18 s (32 atoms, 54 k-points, spin-polarised, light settings) on 4 vCPUs (AMD EPYC), summing to 3.0 min.", "r²SCAN single point, 10 runs (spin-polarised): from 8 s (32 atoms, 54 k-points, light settings) to 30 s (32 atoms, 500 k-points) on 16 vCPUs, summing to 2.2 min.", "r²SCAN relaxation, 5 runs (spin-polarised): from 11 s (16 atoms, 6×6×6 k-mesh, 5 steps) to 37 s (16 atoms, 10×10×10 k-mesh, 4 steps) on 16 vCPUs, summing to 1.8 min.", "r²SCAN single point with band energies (32 atoms, 500 k-points, bands at 36 k-points, spin-polarised): 38 s on 16 vCPUs (AMD EPYC).", "Together these used 86 vCPU-minutes."]}}